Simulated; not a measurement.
{"property": "capture of carriers at a defect's level", "host": "tetragonal SrTiO₃", "formula": "SrTiO3", "space_group": "I4/mcm", "defect": "Ag on a site of Ti", "symbol": "Ag_Ti", "level": "(-2/-3)", "series": ["Capture at the levels of Ag_Ti in tetragonal SrTiO₃", "Capture at the (-2/-3) level of Ag_Ti in tetragonal SrTiO₃, alone and with a neighbouring defect", "Capture at the (-2/-3) level of defects on a site of Ti in tetragonal SrTiO₃", "Capture at the (-2/-3) level of Ag on a cation's site, in several hosts"], "method": "Every value is calculated by DFT, and not measured, in our plane-wave PAW DFT code. Each is under its method's name: the screened hybrid HSE06; DD-r²SCAN, which is r²SCAN with a share of 1/ε∞ = 0.177 of unscreened exact exchange; the middle-range hybrid HISS; or plain r²SCAN, whose gap is too narrow. The cell has 130 sites, on r²SCAN's lattice, with one mean-value k-point and smooth cutoffs centred on 510 eV (HSE06 and HISS) and 540 eV (DD-r²SCAN and r²SCAN). Each charge's start came from a search of many sites, shapes and spins in r²SCAN and HSE06. HSE06 relaxed those starts. To find two states that a downhill path joins, one charge's structure is then given the other charge and relaxed. Each method relaxed both states at those spins, and followed each along the line through the minima, with closed shells kept unpolarised. Lower electronic states were searched for at both minima's structures, and not at the other points. The points take a looser SCF tolerance than the default, which moved a test's energy by under 0.2 meV. Where the carrier leaves its orbital on the defect, the difference of the two curves is extended as a straight line. Levels have Kumagai and Oba's correction (Phys. Rev. B 89, 195205), and count from that method's own band edges. The ions beyond the cell are added, as a second vibration that a point charge displaces, to the relaxation energies, Huang–Rhys factors, light, barriers and cross-sections. Cross-sections follow Alkauskas, Yan and Van de Walle (Phys. Rev. B 90, 075202), on each method's anharmonic curves. All take HSE06's electron–phonon coupling with the bands within 26 meV of the edge, uncorrected for the cell's charge, and a point charge's Sommerfeld factor at HSE06's harmonic mean mass. That analysis is by our own code. There is no spin–orbit coupling, dispersion term, vibrational entropy or narrowing of the gap by vibrations.", "lab_check": {"result": "This kind missed most of the marks that were set before it was compared with measurements. Only its levels passed. The figures are HSE06's, mostly for Si, Ge and GaN, and no gate oxide or silicon nitride was checked.", "levels": "Passed in HSE06 and DD-r²SCAN, and missed in the other two. 55 of 57 were found, and missed by 0.13 eV on average (10% of the gap), and by up to 0.67. DD-r²SCAN's missed by 0.13, HISS's by 0.18 and r²SCAN's by 0.28. Differences within a host missed by 0.14 eV, which is 90% of their mean size, though those over 0.2 eV had the right sign in 93% of pairs. The only three in oxides (Ga₂O₃ and ZnO) were all about 0.4 eV too shallow (34 to 71% of their depth). HSE06's gaps of GaN and AlN are 8% too narrow, and the other hybrids' 5 to 16% too wide. Oxides' gaps may be further off.", "relaxation_energies": "Missed. 20 were too large by 0.17 eV on average (53% of the measured mean), as an offset and not a factor, and the other hybrids' were larger still. In GaN about 0.07 eV of that comes from how the measured ones are defined. Changes within a host were good to 28%, and those over 0.1 eV had the right sign in 96% of pairs. Ten phonon energies were 37% too low, largely as they leave out the ions beyond the cell.", "light": "Missed. All 16 energies were too low, by 0.45 eV on average (17%; DD-r²SCAN's missed by 12% and HISS's by 11%) and by up to 1.3 in ZnO, though changes over 0.2 eV within a host all had the right sign. Ten widths in GaN were within 11% on average, but their order was unreliable.", "cross_sections": "Missed badly. 30 of 44 got a value. The 16 that release under three times their relaxation energy were off by a median factor of 10, and by up to 10⁵. The other 14 were off by a median factor of about 6,000, and by up to 10¹⁰ or more, nearly all too low, as were all 7 at attractive centres.", "barriers": "Missed. The cross-sections' own had a value for only 11, which missed by 0.02 eV on average, or as much as their size. Of the 16 classical barriers on the curves, 8 were under 0.1 eV, and the rest were 0.12 to 2.3 eV. So a high barrier or a small cross-section here doesn't show that the real capture is slow."}, "known_error": "A random sample, of 69 levels of 25 defects, was repeated in HSE06 in a cell about twice as large, at one k-point. In gaps over 2 eV the levels moved by 0.3% of the gap on average, the relaxation energies by 1.5% of their mean and the barriers by 5% of theirs. In narrower gaps those were 1.3%, 7% and 27%, the last mostly in a few cases. Cross-sections typically moved under twofold, but at worst by over 10⁵ (in Ge). By the later, fuller set of those repeats, about one in nine distances between the minima, and one in seven Huang–Rhys factors, moved by 10% or more. Searching 26 crossings in all coordinates changed their barriers by about 20% of their mean, and lowered 5 by over 0.1 eV. In a small cell, VASP's HSE06 repeated 172 sums of the two relaxation energies to 0.3% of their mean in the wider gaps, and to 0.5% in the narrower. In one more it ended in another electronic state, and was 55% higher. A barrier that rests on an extended curve is rough. Searching 47 defects again, with three times the random moves, found a state that was over 0.1 eV lower at 5 of their 154 stable charges (3%), all in oxides.", "definitions": "Q is the mass-weighted distance along the straight line from the higher charge's minimum (x = 0) to the lower's (x = 1). A charge's relaxation energy is its energy at the other's structure above its own minimum. Its phonon energy is from the cell's curvature along Q about that minimum, and its Huang–Rhys factor counts the phonons in its relaxation. A barrier on the curves is the least classical energy at which the two states meet, with the carrier at its band's edge. Tunnelling or a crossing off the line can make a real activation energy far lower, and a repulsive centre's field adds to it. Marcus's is (released − λ)²/4λ, for the mean relaxation energy λ, where the two are within twofold. A capture is inverted if it releases more than the final charge's relaxation energy. Light's energies are vertical ones, between the level and that band's edge. They're given where they lie in the gap and both charges keep the carrier on the defect, and don't show that it glows. A width is at half height, for a Gaussian. It takes one vibration along the line for all those in the cell, and so is narrower than they would give wherever soft and stiff ones both take part. A cross-section is for direct capture by many phonons alone, into one final structure, and is the coefficient over √(3kT/m), with the density-of-states mass. It leaves out capture through excited or hydrogen-like states, other vibrations, Auger capture and light, so a real one can be far larger. The carrier is taken to be in its band, though many oxides trap holes by themselves. A host's atom between the sites, with an empty site beside it, has sometimes just swung aside by about 1 Å, with its bonds whole. A small v is a vacancy.", "notes_with_values_in_HSE06_unless_they_name_another_method": ["This host has a very soft polar vibration, so its values depend more than most on the cell and the lattice.", "Some of these results are doubtful; see the notes after them."], "band_gap_eV": {"HSE06": 3.35, "DD-r²SCAN": 3.75, "HISS": 4.06, "r²SCAN": 2.3}, "level_above_valence_band_eV": {"HSE06": 2.16, "DD-r²SCAN": 2.44, "HISS": 2.7, "r²SCAN": 1.65}, "distance_between_the_minima_u½Å": {"HSE06": 3.62, "DD-r²SCAN": 4.06, "HISS": 4.11, "r²SCAN": 4.53}, "longest_move_of_an_atom_Å": {"HSE06": 0.3, "DD-r²SCAN": 0.3, "HISS": 0.3, "r²SCAN": 0.34}, "part_of_each_relaxation_energy_from_ions_beyond_the_cell_eV": 0.31, "states": [{"charge": -2, "net_spin_μB": 1, "structure_in_HSE06": "One Ag lies on a 6-fold site of Ti, with 6 O at 2.09 to 2.26 Å.", "relaxation_energy_eV": {"HSE06": 1.08, "DD-r²SCAN": 1.05, "HISS": 1.18, "r²SCAN": 0.83}, "phonon_energy_meV": {"HSE06": 23, "DD-r²SCAN": 20, "HISS": 21, "r²SCAN": 15}, "Huang_Rhys_factor": {"HSE06": 37.0, "DD-r²SCAN": 40.0, "HISS": 44.0, "r²SCAN": 37.0}}, {"charge": -3, "net_spin_μB": 0, "structure_in_HSE06": "One Ag lies on a 6-fold site of Ti, with 6 O at 2.19 to 2.30 Å.", "relaxation_energy_eV": {"HSE06": 1.04, "DD-r²SCAN": 1.02, "HISS": 1.13, "r²SCAN": 0.85}, "phonon_energy_meV": {"HSE06": 22, "DD-r²SCAN": 20, "HISS": 21, "r²SCAN": 17}, "Huang_Rhys_factor": {"HSE06": 36.0, "DD-r²SCAN": 39.0, "HISS": 43.0, "r²SCAN": 35.0}}], "electron_capture": {"reaction": "Ag_Ti(-2) + e⁻ → Ag_Ti(-3)", "centre": "repulsive", "energy_released_eV": {"HSE06": 1.2, "DD-r²SCAN": 1.31, "HISS": 1.36, "r²SCAN": 0.66}, "barrier_on_the_curves_eV": {"HSE06": 0.01, "DD-r²SCAN": 0.03, "HISS": 0.01, "r²SCAN": 0.01}, "Marcus's_barrier_eV": {"HSE06": 0.0, "DD-r²SCAN": 0.02, "HISS": 0.01, "r²SCAN": 0.01}, "emitted_light_eV": {"HSE06": 0.16, "DD-r²SCAN": 0.29, "HISS": 0.23}, "absorbed_light_that_frees_the_carrier_eV": {"HSE06": 2.27, "DD-r²SCAN": 2.36, "HISS": 2.54, "r²SCAN": 1.49}, "direct_multiphonon_cross_section_at_300_K_cm²": {"HSE06": 7.4e-16, "DD-r²SCAN": 6.1e-16, "HISS": 8.1e-16}, "its_range_among_the_hybrids_in_decades": 0.1, "in_HSE06": {"coupling_eV_per_u½Å": 0.0068, "coupling_taken_at": "Ag_Ti(-3)", "Sommerfeld_factor_at_300_K": 0.69, "coefficient_at_300_K_cm³_per_s": 8.5e-09, "cross_section_cm²": {"150 K": 9.1e-16, "450 K": 6.2e-16}, "its_activation_energy_near_300_K_eV": -0.01}}, "hole_capture": {"reaction": "Ag_Ti(-3) + h⁺ → Ag_Ti(-2)", "centre": "attractive", "energy_released_eV": {"HSE06": 2.16, "DD-r²SCAN": 2.44, "HISS": 2.7, "r²SCAN": 1.65}, "barrier_rests_on_an_extended_curve_in": "HSE06, DD-r²SCAN, HISS and r²SCAN", "Marcus's_barrier_eV": {"HSE06": 0.29, "DD-r²SCAN": 0.48, "HISS": 0.51, "r²SCAN": 0.19}, "emitted_light_eV": {"HSE06": 1.08, "DD-r²SCAN": 1.39, "HISS": 1.52, "r²SCAN": 0.82}, "its_width_at_0_K_eV": {"HSE06": 0.49, "DD-r²SCAN": 0.48, "HISS": 0.5, "r²SCAN": 0.43}, "absorbed_light_that_frees_the_carrier_eV": {"HSE06": 3.19, "DD-r²SCAN": 3.46, "HISS": 3.83}, "doubts_on_the_cross_section": "An attractive centre often captures much faster through its hydrogen-like states.", "direct_multiphonon_cross_section_at_300_K_cm²": {"HSE06": 1.7e-18, "DD-r²SCAN": 2.9e-20, "HISS": 1.2e-20}, "its_range_among_the_hybrids_in_decades": 2.2, "in_HSE06": {"coupling_eV_per_u½Å": 0.0042, "coupling_taken_at": "Ag_Ti(-2)", "Sommerfeld_factor_at_300_K": 2.1, "coefficient_at_300_K_cm³_per_s": 1.1e-11, "cross_section_cm²": {"150 K": 7.1e-19, "450 K": 4.6e-18}, "its_activation_energy_near_300_K_eV": 0.05}}, "agreement_between_methods": {"the_level_lies": {"in the gap's upper half": "HSE06, DD-r²SCAN, HISS and r²SCAN"}, "the_lower_barrier_on_the_curves_is": {"the electron's": "HSE06, DD-r²SCAN, HISS and r²SCAN"}, "the_electron's_capture_is": {"inverted": "HSE06, DD-r²SCAN and HISS", "not inverted": "r²SCAN"}, "the_hole's_capture_is": {"inverted": "HSE06, DD-r²SCAN, HISS and r²SCAN"}, "range_of_λ_among_the_hybrids_as_percent_of_its_mean": 11}, "atoms_in_HSE06": {"orbital_that_takes_the_carrier": "By Löwdin's projections at x = 0.5 and one k-point, which can make like atoms differ, it has 50% on Ag1 (mostly d), 9% on O1 (mostly p), 8% on O3 (mostly p), 8% on O2 (mostly p) and 7% on O4 (mostly p), and 3% on the half of the atoms that is furthest from the defect.", "bonds_and_near_distances_that_change_most_Å_from_-2_to_-3": ["Sr8–O3 2.879 → 2.615", "Sr5–O3 2.670 → 2.931", "Sr1–O2 2.805 → 2.593", "Sr7–O1 3.005 → 3.198", "Sr6–O2 2.732 → 2.921", "O2–Ag1 2.104 → 2.287"], "columns": "atom | place at x = 0, in Å from the defect's middle | move to x = 1, in Å | moments at x = 0 and 1, in μB | Bader charges likewise", "nearest_atoms": ["Ag1 | 0.00 0.00 0.00 | -0.01 0.08 0.08 | 0.54 0.00 | 1.10 0.70", "O1 | -1.43 1.50 -0.25 | 0.00 0.17 -0.14 | 0.10 0.00 | -1.26 -1.25", "O2 | 1.42 -1.54 0.17 | -0.09 -0.23 -0.03 | 0.09 0.00 | -1.26 -1.25", "O3 | 1.53 1.43 0.21 | 0.27 -0.11 -0.08 | 0.09 0.00 | -1.26 -1.26", "O4 | -1.51 -1.46 -0.28 | -0.14 0.01 -0.02 | 0.09 0.00 | -1.25 -1.25", "O5 | -0.34 -0.16 2.21 | 0.00 -0.05 0.01 | 0.00 0.00 | -1.26 -1.26", "O6 | 0.37 0.02 -2.23 | -0.04 -0.05 0.03 | 0.00 0.00 | -1.25 -1.24", "Sr1 | 0.01 -2.72 -1.95 | 0.00 0.05 0.05 | 0.00 0.00 | 1.64 1.63", "Sr2 | 0.01 2.76 -1.94 | 0.03 0.01 -0.04 | 0.00 0.00 | 1.63 1.63", "Sr3 | 0.02 -2.73 1.99 | -0.02 -0.01 0.01 | 0.00 0.00 | 1.63 1.63", "Sr4 | -2.77 0.02 -1.96 | 0.02 0.03 0.01 | 0.00 0.00 | 1.63 1.63", "Sr5 | 0.03 2.77 1.96 | -0.01 0.01 -0.01 | 0.00 0.00 | 1.63 1.63", "Sr6 | 2.78 0.00 1.97 | 0.00 -0.02 0.00 | 0.00 0.00 | 1.63 1.63", "Sr7 | -2.79 0.01 1.97 | 0.01 -0.01 0.00 | 0.00 0.00 | 1.63 1.62", "Sr8 | 2.83 0.01 -1.94 | -0.03 0.03 0.02 | 0.00 0.00 | 1.63 1.63"]}, "curves_in_HSE06": {"columns": "x | Q in u½Å | the cell's energy in eV above its own minimum, of Ag_Ti(-2) | of Ag_Ti(-3). Brackets mark a point that the curve leaves out, as one charge's electrons are changing their state there or before it, and a dash one that wasn't obtained.", "points": ["-1.66 | -6.01 | 2.620 | –", "-1.24 | -4.50 | 1.415 | (3.294)", "-0.83 | -3.01 | 0.613 | 2.294", "-0.42 | -1.51 | 0.148 | 1.418", "0.00 | 0.00 | 0.000 | 0.724", "0.25 | 0.90 | 0.050 | 0.412", "0.50 | 1.81 | 0.199 | 0.185", "0.75 | 2.71 | 0.439 | 0.047", "1.00 | 3.62 | 0.765 | 0.000", "1.43 | 5.18 | (1.324) | 0.147", "1.87 | 6.76 | – | 0.614", "2.29 | 8.30 | – | 1.419", "2.72 | 9.83 | – | 2.625"]}, "host_crystal": {"primitive_cell_Å": ["-5.5178 0.0000 0.0000", "0.0000 -5.5178 0.0000", "2.7589 2.7589 3.9129"], "supercell_matrix": [[-2, 1, 0], [-1, -1, 1], [2, 1, 3]], "nearest_image_Å": 12.3, "means_over_directions_in_r²SCAN": {"optical_permittivity": 5.65, "static_permittivity": 335.0, "mean_longitudinal_optical_phonon_meV": 91}, "masses_of_one_band_and_valley_in_HSE06": {"electron": {"density_of_states": 1.0, "harmonic_mean": 0.59}, "hole": {"density_of_states": 3.2, "harmonic_mean": 1.2}}}, "notes_on_the_results": {"notes_with_values_in_HSE06_unless_they_name_another_method": ["In r²SCAN an atom ended over 0.25 Å from its start, so the values are for another structure than HSE06's.", "In the search for starts, HSE06's perfect cell of this host gained energy by distorting, and a defect's two charges may take unequal parts of that gain."]}, "run_times": ["HSE06 relaxation and search for lower electronic states in our DFT code, 3 runs (130 atoms): 31 to 45 s each on one H100.", "HSE06 in our DFT code: both charges' relaxations, the points of both curves, and the searches for lower electronic states (130 atoms): 164 s on one H100.", "HSE06 relaxation of the perfect supercell, and band edges in the primitive cell, in our DFT code (130 atoms): 22 s on one H100.", "HSE06 electron–phonon couplings with the band edges in our DFT code (130 atoms): 104 s on one H100.", "DD-r²SCAN in our DFT code: both charges' relaxations, the points of both curves, and the searches for lower electronic states (130 atoms): 220 s on one H100.", "DD-r²SCAN relaxation of the perfect supercell, and band edges in the primitive cell, in our DFT code (130 atoms): 32 s on one H100.", "HISS in our DFT code: both charges' relaxations, the points of both curves, and the searches for lower electronic states (130 atoms): 267 s on one H100.", "HISS relaxation of the perfect supercell, and band edges in the primitive cell, in our DFT code (130 atoms): 38 s on one H100.", "r²SCAN in our DFT code: both charges' relaxations, the points of both curves, and the searches for lower electronic states (130 atoms): 801 s on 32 vCPUs (AMD EPYC 9755).", "r²SCAN relaxation of the perfect supercell, and band edges in the primitive cell, in our DFT code (130 atoms): 18 s on 32 vCPUs (Intel Xeon)."]}